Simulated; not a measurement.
{"formula": "RbKLiI3", "space_group": "C2/m", "property": "orbital make-up of the electronic states", "method": {"name": "r²SCAN+rVV10, with Löwdin's projections of the states", "program": "our DFT code", "known_error": "In our tests on 61 crystals, our DFT code and VASP agreed within 0.05 eV on a centre and 1 point on a share nine times in ten, but another choice of orbitals often changes a share by 10 to 60% of itself, and typically moves a centre by 0.1 eV, or by 0.3 for an early metal's d and 0.7 for a metal's p."}, "notes": ["Our DFT code projects the states on free atoms' orbitals, made orthogonal by Löwdin's method, and our own script averages over energy, so counts and shares are approximate.", "A shell's centre is the mean energy of the middle 80% of its filled states, over all its element's atoms, and its marks are the means around their 10% and 90% points. Its count includes its share of the bonds, so a formally empty shell has one too.", "Energies are from the valence-band top, and states are counted down to −17 eV. A shell may have gaps between its marks, so its centre is a mean and needn't be a level. Weight in a distant band can pull a mark far out, and the centre too.", "The shares of the highest filled and the lowest empty state are means over any states that are degenerate with them. Those within 0.3 eV can differ, since a flatter band nearby can outweigh that state.", "These states are calculated without spin–orbit coupling, which would split I 5p and Rb 4p.", "The remaining notes are on the crystal's structure and ground state.", "The gap of a halide in r²SCAN+rVV10 is typically 25 to 35% too narrow, by our tests.", "With spin–orbit coupling a gap in r²SCAN+rVV10 is usually too narrow, so it needn't be nearer the real one than the gap without."], "caution": "Some of these results are doubtful; see the notes after them.", "structure": {"cell": {"a": 19.243, "b": 5.617, "c": 9.314, "beta": 103.93}, "sites": [["Rb", "4i", 0.1507, 0, 0.0743], ["K", "4i", 0.1514, 0, 0.5745], ["Li", "4i", 0.4976, 0, 0.7401], ["I", "4i", 0.0012, 0, 0.2594], ["I", "4i", 0.3391, 0, 0.6636], ["I", "4i", 0.3438, 0, 0.1806]], "relaxed_in": "r²SCAN+rVV10", "starting_structure": "a calculated one from the Alexandria database"}, "values": {"filled_shells": {"Rb 4p": {"electrons_per_atom": 6.0, "centre_eV": -9.7, "lower_mark_eV": -9.8, "upper_mark_eV": -9.6}, "K 3p": {"electrons_per_atom": 6.0, "centre_eV": -12.63, "lower_mark_eV": -12.7, "upper_mark_eV": -12.6}, "I 5p": {"electrons_per_atom": 5.7, "centre_eV": -0.92, "lower_mark_eV": -1.9, "upper_mark_eV": -0.2}}, "shares_within_0.3_eV_of_the_valence_band_top_percent": {"I 5p": 98, "the rest": 2}, "shares_within_0.3_eV_of_the_conduction_band_bottom_percent": {"I 5p": 2, "the rest": 98}, "shares_of_the_highest_filled_state_percent": {"I 5p": 99, "the rest": 1}, "shares_of_the_lowest_empty_state_percent": {"I 5p": 1, "the rest": 99}}, "ground_state": {"method": "r²SCAN+rVV10", "program": "our DFT code", "energy_above_hull_meV_per_atom": 69, "magnetic_order": "none"}, "notes_on_the_results": {"notes": ["The highest energy at which Rb 4p holds most of the states is −9.62 eV, and the next band begins 7.25 eV above that. The highest energy at which K 3p holds most of the states is −12.57 eV, and the next band begins 1.10 eV above that.", "The rest of the states lies in shells that aren't named, such as most elements' outer s, or in no orbital, as between the atoms. At the conduction-band bottom it is so large that the named shells are a poor description. Most metals' empty p shells aren't projected on, so their neighbours' counts and shares take in part of that weight."]}, "run_times": {"this_property": ["Our DFT code, r²SCAN+rVV10 single point with density of states (12 atoms, 75 k-points, 726-point k-mesh for the density of states): 75 s on 16 vCPUs (Intel Xeon)."]}}